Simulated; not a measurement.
{"formula": "Ba4Ta2O9", "space_group": "P6_3/m", "property": "electric field gradients and quadrupole couplings", "method": {"name": "r²SCAN", "program": "dft", "known_error": "In our tests on 74 crystals, 83 quadrupole couplings of various elements lay typically 10% from the measured ones, and within 25% four times in five, though small ones can be far off."}, "notes": ["The gradients are for atoms at rest. Vzz is the tensor's principal value of largest size. A coupling is the size of eQVzz/h, for the isotope's tabulated quadrupole moment Q (Stone, IAEA, INDC(NDS)-0833, 2021). A site's number counts its element's sites in the structure's order.", "Spin–orbit coupling is left out, which can move the gradients at and beside Ta. In our tests it moved some heavy elements' by next to nothing, and Bi's in Bi₂Se₃ by over half.", "The remaining notes are on the crystal's structure and ground state.", "In a wide-gap oxide of Ti, V, Nb, Ta, Mo or W, the gap in r²SCAN is typically 0 to 15% below the measured edge of absorption, by our tests."], "caution": "Some of these results are doubtful; see the notes after them.", "values": {"sites": {"Ba1": {"Vzz_1e21_V_per_m2": 4.67, "asymmetry": 0.0, "isotope": "137Ba", "quadrupole_coupling_size_MHz": 26.7, "highest_NQR_line_MHz": 13.3}, "Ba2": {"Vzz_1e21_V_per_m2": -19.6, "asymmetry": 0.0, "isotope": "137Ba", "quadrupole_coupling_size_MHz": 112, "highest_NQR_line_MHz": 55.8}, "Ba3": {"Vzz_1e21_V_per_m2": 15.7, "asymmetry": 0.0, "isotope": "137Ba", "quadrupole_coupling_size_MHz": 89.7, "highest_NQR_line_MHz": 44.9}, "Ta": {"Vzz_1e21_V_per_m2": 16.6, "asymmetry": 0.0, "isotope": "181Ta", "quadrupole_coupling_size_MHz": 1273, "highest_NQR_line_MHz": 273}, "O1": {"Vzz_1e21_V_per_m2": -2.76, "asymmetry": 0.93, "Vzz_axis": "at right angles to c", "isotope": "17O", "quadrupole_coupling_size_MHz": 1.71, "highest_NQR_line_MHz": 0.457}, "O2": {"Vzz_1e21_V_per_m2": -1.49, "asymmetry": 0.62, "Vzz_axis": "towards a neighbouring Ta", "isotope": "17O", "quadrupole_coupling_size_MHz": 0.921, "highest_NQR_line_MHz": 0.259}}}, "structure": {"cell": {"a": 6.095, "c": 16.527}, "sites": [["Ba", "2a", 0, 0, 0.25], ["Ba", "2b", 0, 0, 0], ["Ba", "4f", "1/3", "2/3", 0.1336], ["Ta", "4f", "1/3", "2/3", 0.6596], ["O", "6h", 0.4738, 0.046, 0.25], ["O", "12i", 0.109, 0.3562, 0.6084]], "relaxed_in": "r²SCAN", "starting_structure": "a calculated one from the Materials Project"}, "ground_state": {"method": "r²SCAN", "program": "dft", "energy_above_hull_meV_per_atom": 0, "magnetic_order": "none"}, "notes_on_the_results": {"notes": ["By Löwdin's projections, O1's p orbital along the axis of Vzz holds 1.72 electrons, and the two across it 1.65 each on average; O2's p orbital along the axis of Vzz holds 1.65 electrons, and the two across it 1.65 each on average. These counts move charge from anions to cations, so they compare only between sites with like neighbours, and to about 0.03 electron. So small an imbalance says little about the gradient.", "Where the asymmetry is near 1, Vzz's sign and axis say little."]}, "run_times": {"this_property": ["r²SCAN single point with electric field gradients (30 atoms, 108 k-points): 14 s on 16 vCPUs (AMD EPYC).", "r²SCAN single point (30 atoms, 108 k-points): 21 s on 16 vCPUs (AMD EPYC).", "Together these used 9.3 vCPU-minutes."]}}